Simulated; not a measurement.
{"subject": "Si₃Ge with Sb on 1.56% of the Ge sites (1.9×10²⁰ cm⁻³)", "series": ["Dopants on 1.56% of the Ge sites of Si₃Ge (1.9×10²⁰ cm⁻³)", "Sb on Ge in Si₃Ge"], "host": {"name": "Si₃Ge", "space_group": "P-4m2", "conventional_vectors_ang": {"a": [0.0, -3.886, 0.0], "b": [3.886, 0.0, 0.0], "c": [0.0, 0.0, 5.493]}, "about": "Its lattice was relaxed beforehand in our DFT code, with r²SCAN. It's an ordered model of an alloy whose real crystals are usually disordered.", "conduction_edge_at": "M", "valence_edge_at": "Γ"}, "cell": {"about": "One neutral dopant in a periodic cell with the undoped lattice, so the dopants form an ordered array, all of them substitutional, with no pairs, clusters or compensating defects. It doesn't show whether so much can be dissolved, or how much of it would be active in a real sample. In particular, one neutral dopant can't form a negative DX centre by taking another's electron.", "formula": "Ge63Si192Sb", "nearest_dopants_apart_ang": 19.0, "vectors_ang": [[0.0, 15.542, 10.985], [15.542, 0.0, -10.985], [0.0, 15.542, -10.985]]}, "structure": {"method": "r²SCAN in VASP 6.6.1 (our patched build), on a k-mesh of 3×3×3, through Γ, with our own optimiser. PBEsol first relaxed 6 starts with no symmetry in a cell of 64 atoms: the dopant on its site, with its neighbours moved out or in, with a bond broken in either of two ways, and shaken. r²SCAN then relaxed the lowest few there, each with the symmetry that it nearly had, and the best once more with no symmetry and a bond stretched. The lowest, and up to three others that might be lower at this concentration, were then relaxed in this cell. A form with less symmetry is taken only if it's lower by about 0.03 eV. In r²SCAN, a dopant whose valence differs from the replaced atom's began with a moment, and unless one is given lost it, or was lower without it. A hybrid's own relaxation, which wasn't run, might trap a carrier that this leaves free.", "site": "Ge site, beside 4 Si", "point_group": "-42m", "keeps_the_site's_symmetry": true, "dopant's_move_ang": 0.0, "bonds_ang": ["Si 2.568", "Si 2.568", "Si 2.568", "Si 2.568"], "the_replaced_atom's_bonds_ang": ["Si 2.396", "Si 2.396", "Si 2.396", "Si 2.396"], "atoms_near_the_dopant_ang": ["Sb 0.000 0.000 0.000", "Si 0.000 2.082 1.503", "Si -2.082 0.000 -1.503", "Si 2.082 0.000 -1.503", "Si 0.000 -2.082 1.503", "Si 1.974 1.954 2.777", "Si -1.954 -1.974 -2.777", "Si 1.954 -1.974 -2.777", "Si -1.954 1.974 -2.777", "Si 1.954 1.974 -2.777", "Si -1.974 -1.954 2.777", "Si 1.974 -1.954 2.777", "Si -1.974 1.954 2.777", "Ge 0.000 3.929 -0.016", "Ge 3.929 0.000 0.016", "Ge 0.000 -3.929 -0.016", "Ge -3.929 0.000 0.016"]}, "lattice_strain": {"no_result": "It's left out, as this cell's k-mesh is too coarse. "}, "bands": {"method": "Each method is a self-consistent run in VASP 6.6.1 (our patched build) on the structure above, with a Gaussian smearing of 0.08 eV and no spin–orbit coupling. Our own script unfolds its orbitals by projecting them on the host's Bloch states. A doped cell's band edge is where most of the weight of the host's edge state has gone, so the dopant's own states may lie in the gap beyond it. Where the dopant splits degenerate states, an edge or valley is the mean of those that fold onto one k-point of the cell. Changes are from the same cell with no dopant, and an edge's own shift is against the mean potential at the cores of the host's atoms beyond the dopant's neighbours. A share on an atom is that of the weight within all the atoms' spheres. Carriers count as free where over half of their orbital (or 35%, if that gives a whole number of them) lies on the host's few states nearest the edge, or nearly all on its nearest dozen, and the edge itself holds some. Two filled orbitals that share one such state evenly count as one. The plane waves reach 330 eV, with the PAW files Ge_GW, Sb_GW and Si_GW. The undoped host's Fermi surface for that many carriers comes from fine k-meshes of its primitive cell, in the same method, at 0 K, and gives the rigid bands' values. The unfolded band's shift and slope at 4 pairs of k-points then give the values with the dopant, and those with the same carriers in a uniform background in its place. Those points lie away from the array's Bragg planes, on HSE06's surface for the nearest of 0.5, 1, 2 or 3 carriers in the cell. An ordered array also slows an orbital just by mixing in the host's states that it folds nearby, as a random alloy wouldn't. So the slope is divided by that which the same mixture of up to 14 of the nearest would have in the rigid bands. The Fermi level and the edges keep the array's repulsion between those states, except among nearly level ones, whose mean is taken. The optical mass is ne²/ε₀ωp², with ωp unscreened, so a measured plasma edge lies lower by about √ε∞. It has no enhancement by phonons. None of these functionals has the carriers' dynamical screening, which narrows a real doped crystal's gap, and only the hybrid has part of their exchange. The array folds host states near the conduction edge onto each other, and the dopant's self-consistent potential mixes them. The scattering potential is the root-mean-square matrix element between those that first become nearly level, about 0.20 eV from the edge and 0.40 Å⁻¹ apart, times the cell's volume. Where a second band is nearly level at the same wavevector, the mean includes the element with it too, which may be zero by symmetry. In the Born approximation the rate of scattering between them goes as its square. It isn't a mobility, and says nothing of scattering between other states. It's left out where the dopant mixes them strongly with further levels.", "known_error": "The masses missed our check against measured plasma energies: for 10 pairs of host and dopant, HSE06's median error was 32%, and the meta-GGAs' 19 to 34%. In HSE06, Mo in In₂O₃ got no mass, and counts as a miss. P in Ge was within 1%, Sn in In₂O₃ about 10% too light, C in GaAs 45% too heavy, and Nb in SrTiO₃ 65% too light. Two labs' masses for Al in ZnO themselves differ by a factor of 1.8. The rise of the absorption edge, or of the Fermi level over the valence edge, missed our check: for 10 donors in oxides and GaN, HSE06's was always above the measured one, by a median of 0.24 eV, or 82%, and the meta-GGAs' by 0.23 to 0.29 eV. It had the right order in 39 of the 41 pairs of one lab's samples that differ by over 0.05 eV. The gap's narrowing by carriers missed our check: for Si in β-Ga₂O₃ and Zn in GaAs, HSE06 gave only about 12% of that inferred from measurements, and the meta-GGAs about 5%. In our tests on F in ZnO and Al in Si, a cutoff of 620 eV with finer grids moved the meta-GGAs' change of gap, Fermi level and mass by at most 1%. For Al in 54 atoms of Si, a finer k-mesh moved HSE06's by 3%, 1% and under 1%. The array's shape matters. For 147 dopants in two shapes of cell, scaled to one concentration, r²SCAN's change of gap differed by a median of 0.012 eV (28% of it), and for one in ten by over 0.04 eV, or more than its own size. Between two shapes of cell, for 120 donors and acceptors in r²SCAN, the dopant's effect on the Fermi level differed by a median of 0.006 eV (2% of its depth), and for one in ten by over 0.04 eV (9%). Its effect on the mass differed by under 4% of the mass for nine in ten. ", "r²SCAN, a meta-GGA": {"k_mesh": "3×3×3, through Γ", "spin": "It was run without spin.", "outcome": "Each dopant gives 1 free electron to the host's conduction band, or 1.9×10²⁰ cm⁻³.", "undoped_gap_eV": 0.553, "gap_change_eV": -0.028, "conduction_edge": {"shift_eV": -0.038, "weight_kept_percent": 99, "on_the_dopant_percent": 2.0}, "valence_edge": {"shift_eV": -0.01, "weight_kept_percent": 99, "on_the_dopant_percent": 0.5}, "next_valleys": [{"band": "conduction", "at": "0.33 of the way from Γ to Z", "from_the_edge_when_undoped_eV": 0.189, "change_eV": 0.017}], "free_electrons": {"with_the_dopant": {"fermi_level_above_the_conduction_edge_eV": 0.233, "fermi_level_above_the_valence_edge_eV": 0.758, "optical_mass_in_electron_masses": 0.449, "unscreened_plasma_energy_eV": 0.761}, "undoped_in_a_uniform_background": {"gap_change_eV": 0.001, "fermi_level_above_the_conduction_edge_eV": 0.225, "optical_mass_in_electron_masses": 0.449, "unscreened_plasma_energy_eV": 0.76}, "undoped_with_rigid_bands": {"fermi_level_above_the_conduction_edge_eV": 0.226, "optical_mass_in_electron_masses": 0.449, "optical_mass_by_axis": {"across c": 0.579, "along c": 0.31}, "unscreened_plasma_energy_eV": 0.76, "states_at_the_fermi_level_per_eV_cm3": 2.1e+21}, "rigid_bands'_change_with_spin_orbit_coupling": {"fermi_level's_depth_eV": 0.0, "optical_mass_percent": 0}}, "band_at_the_fermi_surface": {"slope_over_the_undoped_band's": 1.0, "at_each_pair_of_k_points": [1.0, 1.01, 1.0, 1.0], "with_only_the_seven_nearest_put_down_to_the_array": 1.0, "with_the_array's_own_slowing": 0.98, "weight_kept_percent": 98, "on_the_dopant_percent": 2.0, "mostly_in_its_shell": "s", "on_the_replaced_atom_when_undoped_percent": 0.6}, "scattering_potential_for_electrons_eV_ang3": 40.0}, "TASK, a meta-GGA made for band gaps": {"k_mesh": "3×3×3, through Γ", "spin": "It was run without spin.", "outcome": "Each dopant gives 1 free electron to the host's conduction band, or 1.9×10²⁰ cm⁻³.", "undoped_gap_eV": 0.757, "gap_change_eV": -0.041, "conduction_edge": {"shift_eV": -0.052, "weight_kept_percent": 99, "on_the_dopant_percent": 2.1}, "valence_edge": {"shift_eV": -0.01, "weight_kept_percent": 99, "on_the_dopant_percent": 0.5}, "next_valleys": [{"band": "conduction", "at": "0.33 of the way from Γ to Z", "from_the_edge_when_undoped_eV": 0.254, "change_eV": 0.026}], "free_electrons": {"with_the_dopant": {"fermi_level_above_the_conduction_edge_eV": 0.277, "fermi_level_above_the_valence_edge_eV": 0.992, "optical_mass_in_electron_masses": 0.442, "unscreened_plasma_energy_eV": 0.767}, "undoped_in_a_uniform_background": {"gap_change_eV": -0.008, "fermi_level_above_the_conduction_edge_eV": 0.269, "optical_mass_in_electron_masses": 0.444, "unscreened_plasma_energy_eV": 0.765}, "undoped_with_rigid_bands": {"fermi_level_above_the_conduction_edge_eV": 0.267, "optical_mass_in_electron_masses": 0.446, "optical_mass_by_axis": {"across c": 0.611, "along c": 0.289}, "unscreened_plasma_energy_eV": 0.763, "states_at_the_fermi_level_per_eV_cm3": 1.8e+21}}, "band_at_the_fermi_surface": {"slope_over_the_undoped_band's": 1.01, "at_each_pair_of_k_points": [1.0, 1.02, 1.01, 1.0], "with_only_the_seven_nearest_put_down_to_the_array": 1.0, "with_the_array's_own_slowing": 0.97, "weight_kept_percent": 96, "on_the_dopant_percent": 2.3, "mostly_in_its_shell": "s", "on_the_replaced_atom_when_undoped_percent": 0.6}, "scattering_potential_for_electrons_eV_ang3": 54.0}, "LAK, a meta-GGA made for gaps and bonding": {"k_mesh": "3×3×3, through Γ", "spin": "It was run without spin.", "outcome": "Each dopant gives 1 free electron to the host's conduction band, or 1.9×10²⁰ cm⁻³.", "undoped_gap_eV": 0.929, "gap_change_eV": -0.031, "conduction_edge": {"shift_eV": -0.04, "weight_kept_percent": 98, "on_the_dopant_percent": 2.3}, "valence_edge": {"shift_eV": -0.009, "weight_kept_percent": 99, "on_the_dopant_percent": 0.5}, "next_valleys": [{"band": "conduction", "at": "0.33 of the way from Γ to Z", "from_the_edge_when_undoped_eV": 0.156, "change_eV": 0.018}], "free_electrons": {"with_the_dopant": {"fermi_level_above_the_conduction_edge_eV": 0.209, "fermi_level_above_the_valence_edge_eV": 1.107, "optical_mass_in_electron_masses": 0.442, "unscreened_plasma_energy_eV": 0.766}, "undoped_in_a_uniform_background": {"gap_change_eV": 0.002, "fermi_level_above_the_conduction_edge_eV": 0.2, "optical_mass_in_electron_masses": 0.442, "unscreened_plasma_energy_eV": 0.766}, "undoped_with_rigid_bands": {"fermi_level_above_the_conduction_edge_eV": 0.202, "optical_mass_in_electron_masses": 0.442, "optical_mass_by_axis": {"across c": 0.555, "along c": 0.314}, "unscreened_plasma_energy_eV": 0.767, "states_at_the_fermi_level_per_eV_cm3": 2.4e+21}}, "band_at_the_fermi_surface": {"slope_over_the_undoped_band's": 1.0, "at_each_pair_of_k_points": [1.0, 1.02, 1.0, 0.99], "with_only_the_seven_nearest_put_down_to_the_array": 0.99, "with_the_array's_own_slowing": 0.97, "weight_kept_percent": 97, "on_the_dopant_percent": 2.3, "mostly_in_its_shell": "s", "on_the_replaced_atom_when_undoped_percent": 0.6}, "scattering_potential_for_electrons_eV_ang3": 43.0}, "no_result": {"HSE06": "It wasn't run in this cell."}, "agreement": "The methods agree on the number of free carriers. At the undoped lattice the gap narrows in r²SCAN, TASK and LAK. Against the rigid bands', the optical mass changes by no more than 8% in r²SCAN, TASK and LAK."}, "run_times": ["PBEsol relaxation of a doped cell in VASP, 6 runs (64 atoms): 209 to 547 s each on 8 vCPUs (AMD EPYC).", "r²SCAN relaxation of a doped cell in VASP (64 atoms): 895 s on 16 vCPUs (AMD EPYC).", "r²SCAN relaxation of a doped cell in VASP, 2 runs (64 to 256 atoms): 1,082 to 6,305 s each on 32 vCPUs (AMD EPYC, Intel Xeon).", "r²SCAN bands of the doped cell in VASP (256 atoms): 6,133 s on 32 vCPUs (AMD EPYC).", "r²SCAN bands of the undoped cell in VASP (256 atoms): 5,039 s on 32 vCPUs (AMD EPYC).", "r²SCAN bands of the undoped cell with carriers in a uniform background in VASP (256 atoms): 7,293 s on 32 vCPUs (AMD EPYC).", "TASK bands of the doped cell in VASP (256 atoms): 7,011 s on 32 vCPUs (AMD EPYC).", "TASK bands of the undoped cell in VASP (256 atoms): 4,711 s on 32 vCPUs (AMD EPYC).", "TASK bands of the undoped cell with carriers in a uniform background in VASP (256 atoms): 4,710 s on 32 vCPUs (AMD EPYC).", "LAK bands of the doped cell in VASP (256 atoms): 5,610 s on 32 vCPUs (AMD EPYC).", "LAK bands of the undoped cell in VASP (256 atoms): 6,375 s on 32 vCPUs (AMD EPYC).", "LAK bands of the undoped cell with carriers in a uniform background in VASP (256 atoms): 5,990 s on 32 vCPUs (AMD EPYC).", "r²SCAN stress of the doped cell in VASP (256 atoms): 6,687 s on 32 vCPUs (AMD EPYC).", "r²SCAN stress of the undoped cell in VASP (256 atoms): 7,650 s on 32 vCPUs (AMD EPYC)."]}